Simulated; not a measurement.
{"material": "amorphous Nb₀.₉Mg₀.₁O₂.₀₁N₀.₂₂ on GaN", "family": "amorphous insulators on GaN and silicon carbide", "design": {"channel": "GaN", "host": "Nb", "guest": "Mg", "share": 0.1, "nitrogen": 0.1}, "what": "one cell of amorphous Nb₀.₉Mg₀.₁O₂.₀₁N₀.₂₂", "formula": "Mg3Nb27N7O60", "method": "Quenched from the melt with the learned potential PET-MAD, which also gave the vibrations, and relaxed with its cell in r²SCAN (our DFT code). The gap with vibrations is from one snapshot, so its difference from the gap at rest is noisy. A gap is at Γ. It passes over one filled level for every 20 anions, and up to as many empty ones that are spread over fewer than ten atoms. The optical permittivity is from r²SCAN in VASP.", "check_against_measurements": {"summary": "Barriers for holes were compared with 18 photoemission values from three groups, mostly of simple oxides on GaN. A change of insulator within one group's values was 0.63 eV off, against 1.03 eV for predicting no change, but among the metal oxides alone it was hardly better than predicting no change. Barriers for electrons failed the same check (1.6 eV off, no better than no change), and oxynitrides, the interface's own dipole and the other properties are unchecked.", "properties": {"barrier for holes": {"bar": "missed, with an error in a change of 0.63 eV, where 0.5 was allowed and predicting no change gives 1.03", "least_change_taken_as_resolved": "0.65 eV"}}, "failed": {"barrier for electrons": "an error in a change of 1.63 eV, against a bar of 0.50 and 1.60 for predicting no change"}}, "known_limit": "Against 12 measured cases on GaN and SiC, ten of this method's conduction edges were within about 0.8 eV, as often high as low. MgO's was about 3 eV too low, and that of an oxide of Al and Ti 1.5 eV too high. So a change in the barrier for electrons between insulators was no better than predicting none.", "caveats": ["By our own rule, a cell is partly crystallised if its cations' strongest Bragg peak is over half a perfect crystal's. Glassy ones have 0.15 to 0.4 of it, and some lie between.", "The hybrid's gaps of these glasses can miss those of real films by about 2 eV either way. Silica's is 9.9 eV against a measured 8.9 (Afanas'ev and Stesmans, 2000), and MgO's barriers on GaN are 2.3 eV for holes and 0.1 for electrons, against a measured 1.2 and 2.8 (Supardan and colleagues, 2019)."], "quench_ps": 14.4, "partly_crystallised": false, "gap_ev": {"r2scan": 3.269, "hse06": 4.175, "dielectric_dependent_pbe0": 4.939, "dielectric_dependent_pbe0_with_vibrations": 4.615}, "cations": {"Mg": {"anions_around": 4.0, "median_bond_angstrom": 1.998}, "Nb": {"anions_around": 5.519, "median_bond_angstrom": 1.975}}, "largest_force_left_ev_angstrom": 0.03, "structure_from_learned_potential": {"lattice_angstrom": [[11.863, 0.0, 0.0], [0.0, 11.863, 0.0], [0.0, 0.0, 11.863]], "sites_fractional": [["O", 0.0733, 0.0766, 0.6634], ["Nb", 0.2038, 0.1019, 0.0208], ["O", 0.5615, 0.4326, 0.328], ["O", 0.9322, 0.3874, 0.1519], ["Nb", 0.4633, 0.1203, 0.8527], ["O", 0.7485, 0.0075, 0.4124], ["O", 0.5538, 0.9995, 0.9438], ["Nb", 0.183, 0.7506, 0.3728], ["O", 0.9543, 0.956, 0.5365], ["O", 0.7984, 0.893, 0.0103], ["O", 0.2846, 0.638, 0.306], ["O", 0.1363, 0.7782, 0.2088], ["N", 0.7196, 0.7469, 0.8303], ["O", 0.4013, 0.8431, 0.9858], ["Nb", 0.916, 0.6821, 0.2939], ["Nb", 0.6963, 0.4254, 0.6737], ["O", 0.411, 0.3086, 0.4847], ["O", 0.2185, 0.9438, 0.603], ["Nb", 0.2158, 0.0162, 0.7485], ["O", 0.9681, 0.8844, 0.7683], ["N", 0.7481, 0.1406, 0.9695], ["O", 0.5588, 0.5014, 0.0116], ["Nb", 0.4813, 0.7174, 0.0761], ["Nb", 0.8932, 0.5002, 0.0532], ["Nb", 0.7487, 0.1473, 0.4732], ["O", 0.2399, 0.2492, 0.0704], ["O", 0.1777, 0.151, 0.4804], ["O", 0.6866, 0.2923, 0.5612], ["O", 0.3212, 0.6367, 0.0601], ["O", 0.7709, 0.5199, 0.9406], ["O", 0.4962, 0.852, 0.7412], ["O", 0.7889, 0.0991, 0.6225], ["Nb", 0.5873, 0.47, 0.1679], ["Nb", 0.6138, 0.1684, 0.2272], ["O", 0.7324, 0.502, 0.1667], ["O", 0.3141, 0.6635, 0.7467], ["Nb", 0.4768, 0.9792, 0.0785], ["O", 0.48, 0.846, 0.1728], ["O", 0.0285, 0.0245, 0.3425], ["Nb", 0.0603, 0.4123, 0.2692], ["O", 0.5963, 0.1136, 0.7598], ["O", 0.9225, 0.6343, 0.1336], ["N", 0.3407, 0.1082, 0.749], ["O", 0.206, 0.901, 0.3987], ["O", 0.9405, 0.0425, 0.1294], ["Nb", 0.7489, 0.1571, 0.8122], ["O", 0.6313, 0.7102, 0.0446], ["O", 0.9697, 0.5272, 0.3302], ["N", 0.6105, 0.199, 0.3815], ["O", 0.1585, 0.0038, 0.1333], ["Nb", 0.4062, 0.2539, 0.079], ["Nb", 0.6414, 0.598, 0.9061], ["Nb", 0.2148, 0.5835, 0.6427], ["O", 0.1522, 0.3838, 0.3863], ["N", 0.458, 0.1234, 0.1731], ["O", 0.5852, 0.3012, 0.1421], ["O", 0.6085, 0.5201, 0.7734], ["Mg", 0.9485, 0.5362, 0.7914], ["Nb", 0.6642, 0.8612, 0.7383], ["O", 0.0523, 0.2407, 0.2458], ["Nb", 0.3858, 0.7805, 0.8266], ["O", 0.796, 0.7157, 0.3768], ["Nb", 0.3103, 0.5458, 0.1801], ["Nb", 0.7809, 0.034, 0.0764], ["O", 0.4794, 0.673, 0.9026], ["Nb", 0.9474, 0.1354, 0.2732], ["Nb", 0.9246, 0.0164, 0.687], ["O", 0.9079, 0.1398, 0.7922], ["Mg", 0.2463, 0.3104, 0.5006], ["Nb", 0.8793, 0.8162, 0.8858], ["Nb", 0.5531, 0.3518, 0.4615], ["O", 0.8799, 0.2055, 0.4071], ["O", 0.7242, 0.3102, 0.7871], ["O", 0.029, 0.7333, 0.4009], ["O", 0.1326, 0.0804, 0.8836], ["Nb", 0.0411, 0.8852, 0.1433], ["O", 0.9872, 0.4685, 0.9391], ["N", 0.4597, 0.2596, 0.9315], ["Nb", 0.1188, 0.0139, 0.496], ["O", 0.6361, 0.0109, 0.1543], ["N", 0.3547, 0.0678, 0.9922], ["O", 0.1603, 0.4848, 0.1697], ["O", 0.9264, 0.6763, 0.8783], ["Mg", 0.8108, 0.8632, 0.4634], ["O", 0.8297, 0.494, 0.6763], ["O", 0.0767, 0.579, 0.7006], ["O", 0.5877, 0.4743, 0.5601], ["O", 0.7187, 0.8375, 0.5995], ["O", 0.2586, 0.8817, 0.8229], ["O", 0.9178, 0.8388, 0.2322], ["O", 0.2492, 0.4407, 0.6075], ["O", 0.7811, 0.1532, 0.2109], ["O", 0.0108, 0.847, 0.999], ["O", 0.3891, 0.4031, 0.1555], ["O", 0.7742, 0.9675, 0.7908], ["O", 0.2175, 0.6805, 0.5146], ["O", 0.483, 0.6027, 0.1991]]}, "structure_after_r2scan": {"lattice_angstrom": [[12.041, -0.084, -0.233], [-0.084, 11.54, -0.312], [-0.233, -0.312, 12.086]], "sites_fractional": [["O", 0.0828, 0.1136, 0.6862], ["Nb", 0.2188, 0.0896, 0.0217], ["O", 0.5633, 0.4481, 0.3306], ["O", 0.9313, 0.4125, 0.1986], ["Nb", 0.4675, 0.0932, 0.8503], ["O", 0.7358, 0.0127, 0.4192], ["O", 0.5519, 0.9694, 0.9337], ["Nb", 0.1659, 0.7206, 0.3831], ["O", 0.9539, 0.9782, 0.5384], ["O", 0.8107, 0.8933, 0.9915], ["O", 0.2706, 0.6341, 0.3], ["O", 0.0993, 0.7788, 0.2168], ["N", 0.7179, 0.7668, 0.8206], ["O", 0.3902, 0.8249, 0.983], ["Nb", 0.9256, 0.7302, 0.2919], ["Nb", 0.6843, 0.422, 0.6853], ["O", 0.4091, 0.3068, 0.4606], ["O", 0.1776, 0.9287, 0.6091], ["Nb", 0.2088, 0.0094, 0.749], ["O", 0.9954, 0.9158, 0.769], ["N", 0.7464, 0.1363, 0.969], ["O", 0.554, 0.5427, 0.0358], ["Nb", 0.4741, 0.7004, 0.0664], ["Nb", 0.869, 0.5011, 0.0807], ["Nb", 0.7562, 0.158, 0.477], ["O", 0.258, 0.2421, 0.0681], ["O", 0.1767, 0.1235, 0.4771], ["O", 0.6711, 0.2875, 0.5604], ["O", 0.3138, 0.616, 0.054], ["O", 0.7641, 0.579, 0.9721], ["O", 0.4894, 0.8413, 0.7387], ["O", 0.8006, 0.1202, 0.6249], ["Nb", 0.5754, 0.4683, 0.1711], ["Nb", 0.6255, 0.1665, 0.2216], ["O", 0.7253, 0.4768, 0.1611], ["O", 0.3064, 0.6473, 0.74], ["Nb", 0.49, 0.9592, 0.0752], ["O", 0.4661, 0.8382, 0.1707], ["O", 0.031, 0.017, 0.3223], ["Nb", 0.0723, 0.4297, 0.2809], ["O", 0.6049, 0.0635, 0.7588], ["O", 0.9143, 0.6406, 0.1469], ["N", 0.3445, 0.0869, 0.7453], ["O", 0.2179, 0.8749, 0.4025], ["O", 0.9493, 0.0555, 0.1183], ["Nb", 0.7507, 0.152, 0.8145], ["O", 0.6133, 0.7574, 0.0341], ["O", 0.0411, 0.5927, 0.3263], ["N", 0.6245, 0.212, 0.3699], ["O", 0.1691, 0.9969, 0.1327], ["Nb", 0.4225, 0.235, 0.0688], ["Nb", 0.6493, 0.6457, 0.9012], ["Nb", 0.2035, 0.5541, 0.6465], ["O", 0.1399, 0.3849, 0.4066], ["N", 0.4725, 0.1114, 0.1695], ["O", 0.5868, 0.2958, 0.1345], ["O", 0.6184, 0.5237, 0.7893], ["Mg", 0.9455, 0.5205, 0.805], ["Nb", 0.6524, 0.887, 0.7352], ["O", 0.0574, 0.2475, 0.2469], ["Nb", 0.3819, 0.7707, 0.8211], ["O", 0.8069, 0.7365, 0.3757], ["Nb", 0.3167, 0.5369, 0.1769], ["Nb", 0.7881, 0.0302, 0.071], ["O", 0.4763, 0.6603, 0.8926], ["Nb", 0.9531, 0.1425, 0.2717], ["Nb", 0.9449, 0.0485, 0.6911], ["O", 0.9047, 0.1699, 0.8029], ["Mg", 0.2461, 0.2889, 0.4926], ["Nb", 0.8961, 0.8341, 0.8641], ["Nb", 0.5504, 0.3562, 0.4541], ["O", 0.8872, 0.2053, 0.4079], ["O", 0.691, 0.2961, 0.7858], ["O", 0.0215, 0.7976, 0.4145], ["O", 0.1405, 0.0739, 0.8893], ["Nb", 0.0388, 0.8961, 0.1374], ["O", 0.9438, 0.4598, 0.9582], ["N", 0.477, 0.2395, 0.9247], ["Nb", 0.1129, 0.9824, 0.4737], ["O", 0.6471, 0.0002, 0.1441], ["N", 0.3678, 0.0569, 0.9915], ["O", 0.1788, 0.45, 0.176], ["O", 0.9295, 0.6895, 0.8295], ["Mg", 0.8035, 0.8762, 0.4798], ["O", 0.8246, 0.4731, 0.6909], ["O", 0.079, 0.5311, 0.7174], ["O", 0.5809, 0.474, 0.5681], ["O", 0.6969, 0.8556, 0.5988], ["O", 0.2573, 0.8719, 0.817], ["O", 0.8981, 0.865, 0.2116], ["O", 0.2557, 0.4139, 0.6126], ["O", 0.7903, 0.1505, 0.2099], ["O", 0.0145, 0.8458, 0.9918], ["O", 0.4062, 0.3976, 0.146], ["O", 0.798, 0.9713, 0.7813], ["O", 0.1861, 0.6494, 0.5179], ["O", 0.4709, 0.6078, 0.2081]]}, "run_times": ["r²SCAN and HSE06 on the channel's crystal in our DFT code (4 atoms): 11 s on 16 vCPUs (Intel Xeon).", "melt, quench and vibrations of the glass with PET-MAD, 6 runs (97 atoms): 2,249 to 3,621 s each on 4 vCPUs (AMD EPYC).", "r²SCAN relaxation of the glass in our DFT code, 6 runs (97 atoms): 188 to 632 s each on 16 vCPUs (Intel Xeon).", "levels of the glass in our DFT code, once with HSE06 and twice with dielectric-dependent PBE0, 6 runs (97 atoms): 363 to 1,350 s each on 16 vCPUs (Intel Xeon).", "melt and quench of the insulator on the channel with PET-MAD, 10 runs (284 atoms): 697 to 2,693 s each on 16 vCPUs (AMD EPYC, Intel Xeon).", "r²SCAN relaxation of the stack in our DFT code, 10 runs (374 atoms): 374 to 1,761 s each on 16 vCPUs (Intel Xeon)."]}